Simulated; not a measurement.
{"formula": "Ac2NpO6", "space_group": "Pnnm", "property": "Mössbauer parameters", "of": {"nucleus": "237Np"}, "method": {"name": "r²SCAN", "program": "dft", "known_error": "In our tests its isomer shifts missed 6 measured ones by 6 mm/s on average, of a range of 92."}, "notes": ["The parameters are for atoms at rest. They are calculated with harder PAW data than usual. Velocities are for the γ ray of 59.54 keV. They are calculated without the U, on the structure and in the magnetic order that r²SCAN+U gave. The coupling is eQVzz, for the ground level's tabulated quadrupole moment Q of +3886 mb (Stone, IAEA, INDC(NDS)-0833, 2021).", "The isomer shift is against NpAl₂, from the density at the nucleus by a straight line that is fitted to the measured shifts of 6 sites. So few sites, of which only one is in a metal, make the known error itself unsure. The one of Np(VI) was missed by 16 mm/s when it was left out of the fit. We haven't compared this nucleus's calculated couplings with measured ones.", "Spin–orbit coupling is left out, which can move the gradients at and beside Np. In our tests it moved some heavy elements' by next to nothing, and Bi's in Bi₂Se₃ by over half.", "The gradients are those of the magnetic state, whose order, uneven filling of the orbitals or slight distortion can give a site a gradient or an asymmetry that the structure's symmetry forbids.", "The line was fitted to shifts from −57 to +35 mm/s, so one outside that range may be further off.", "The remaining notes are on the crystal's structure and ground state.", "The ground state's moments on neptunium are the spins alone, without the orbital moments that spin–orbit coupling brings. The real moments on neptunium, and their order, may be quite different, or they may vanish.", "With spin–orbit coupling a gap in r²SCAN+U is usually too narrow, so it needn't be nearer the real one than the gap without.", "r²SCAN+U can choose the wrong magnetic order, or give one to a crystal that really has none."], "caution": "The crystal's structure or ground state is in some doubt; see the notes after the results.", "values": {"sites": {"Np": {"isomer_shift_mm_per_s": -62, "quadrupole_coupling_mm_per_s": null}}}, "structure": {"cell": {"a": 6.096, "b": 6.188, "c": 9.599}, "sites": [["Ac", "4e", 0, 0, 0.2841], ["Np", "2c", 0, 0.5, 0], ["O", "4g", 0.2875, 0.3408, 0], ["O", "8h", 0.1461, 0.689, 0.1561]], "relaxed_in": "r²SCAN+U (U = 1 eV on Np)", "starting_structure": "a calculated one from the Alexandria database"}, "ground_state": {"method": "r²SCAN+U", "program": "dft", "energy_above_hull_meV_per_atom": 4, "magnetic_order": "ferromagnetic", "kind_of_order_is_decided_in_this_method": false}, "notes_on_the_results": {"notes": ["At Np the calculation gives a quadrupole coupling eQVzz of +77.83 mm/s, from Vzz = +39.8 at 39° to its shortest bond (to O) and η = 0.47, with Vzz in 10²¹ V/m².", "No quadrupole coupling is given as a value, since the f shell may be partly filled, and this calculation can't be relied on for which of its orbitals are filled.", "No hyperfine field is given, since at Np it usually comes mostly from the 5f electrons' orbital moment, which needs spin–orbit coupling.", "The remaining notes are on the crystal's structure and ground state.", "The magnetic order is undecided, since the lowest states are too close to rank with confidence.", "The electrons with a U may settle in several states, and this is the lowest that a search found in this cell."]}, "run_times": {"this_property": ["r²SCAN single point (18 atoms, 24 k-points, spin-polarised): 47 s on 4 vCPUs (Intel Xeon).", "r²SCAN single point (18 atoms, 100 k-points, spin-polarised): 25 s on 16 vCPUs (AMD EPYC).", "r²SCAN single point with electric field gradients (18 atoms, 100 k-points, spin-polarised, 800 eV cutoff): 47 s on 16 vCPUs (AMD EPYC).", "Together these used 22 vCPU-minutes."]}}